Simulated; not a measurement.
{"property": "capture of carriers at a defect's level", "host": "α-Al₂O₃", "formula": "Al2O3", "space_group": "R-3c", "defect": "F on a site of O next to a vacancy of Al", "symbol": "F_O–v_Al", "level": "(-1/-2)", "method": "Every value is calculated by DFT, and not measured, in our plane-wave PAW DFT code. Each is under its method's name: the screened hybrid HSE06; DD-r²SCAN, which is r²SCAN with a share of 1/ε∞ = 0.322 of unscreened exact exchange; the middle-range hybrid HISS; or plain r²SCAN, whose gap is too narrow. The cell has 190 sites, on r²SCAN's lattice, with one mean-value k-point and smooth cutoffs centred on 510 eV (HSE06 and HISS) and 570 eV (DD-r²SCAN and r²SCAN). Each charge's start came from a search of many sites, shapes and spins in r²SCAN and HSE06, on an earlier build. HSE06 relaxed those starts. To find two states that a downhill path joins, one charge's structure is then given the other charge and relaxed. Each method relaxed both states at those spins, and followed each along the line through the minima, with closed shells kept unpolarised. Lower electronic states were searched for at both minima's structures, and not at the other points. The points take a looser SCF tolerance than the default, which moved a test's energy by under 0.2 meV. Where the carrier leaves its orbital on the defect, the difference of the two curves is extended as a straight line. Levels have Kumagai and Oba's correction (Phys. Rev. B 89, 195205), and count from that method's own band edges. The ions beyond the cell are added, as a second vibration that a point charge displaces, to the relaxation energies, Huang–Rhys factors, light, barriers and cross-sections. Cross-sections follow Alkauskas, Yan and Van de Walle (Phys. Rev. B 90, 075202), on each method's anharmonic curves. All take HSE06's electron–phonon coupling with the bands within 26 meV of the edge, uncorrected for the cell's charge, and a point charge's Sommerfeld factor at HSE06's harmonic mean mass. That analysis is by our own code. There is no spin–orbit coupling, dispersion term, vibrational entropy or narrowing of the gap by vibrations.", "lab_check": {"result": "This kind missed most of the marks that were set before it was compared with measurements. Only its levels passed. The figures are HSE06's, mostly for Si, Ge and GaN, and no gate oxide or silicon nitride was checked.", "levels": "Passed in HSE06 and DD-r²SCAN, and missed in the other two. 55 of 57 were found, and missed by 0.13 eV on average (10% of the gap), and by up to 0.67. DD-r²SCAN's missed by 0.13, HISS's by 0.18 and r²SCAN's by 0.28. Differences within a host missed by 0.14 eV, which is 90% of their mean size, though those over 0.2 eV had the right sign in 93% of pairs. The only three in oxides (Ga₂O₃ and ZnO) were all about 0.4 eV too shallow (34 to 71% of their depth). HSE06's gaps of GaN and AlN are 8% too narrow, and the other hybrids' 5 to 16% too wide. Oxides' gaps may be further off.", "relaxation_energies": "Missed. 20 were too large by 0.17 eV on average (53% of the measured mean), as an offset and not a factor, and the other hybrids' were larger still. In GaN about 0.07 eV of that comes from how the measured ones are defined. Changes within a host were good to 28%, and those over 0.1 eV had the right sign in 96% of pairs. Ten phonon energies were 37% too low, largely as they leave out the ions beyond the cell.", "light": "Missed. All 16 energies were too low, by 0.45 eV on average (17%; DD-r²SCAN's missed by 12% and HISS's by 11%) and by up to 1.3 in ZnO, though changes over 0.2 eV within a host all had the right sign. Ten widths in GaN were within 11% on average, but their order was unreliable.", "cross_sections": "Missed badly. 30 of 44 got a value. The 16 that release under three times their relaxation energy were off by a median factor of 10, and by up to 10⁵. The other 14 were off by a median factor of about 6,000, and by up to 10¹⁰ or more, nearly all too low, as were all 7 at attractive centres.", "barriers": "Missed. The cross-sections' own had a value for only 11, which missed by 0.02 eV on average, or as much as their size. Of the 16 classical barriers on the curves, 8 were under 0.1 eV, and the rest were 0.12 to 2.3 eV. So a high barrier or a small cross-section here doesn't show that the real capture is slow."}, "known_error": "A random sample, of 69 levels of 25 defects, was repeated in HSE06 in a cell about twice as large, at one k-point. In gaps over 2 eV the levels moved by 0.3% of the gap on average, the relaxation energies by 1.5% of their mean and the barriers by 5% of theirs. In narrower gaps those were 1.3%, 7% and 27%, the last mostly in a few cases. Cross-sections typically moved under twofold, but at worst by over 10⁵ (in Ge). By the later, fuller set of those repeats, about one in nine distances between the minima, and one in seven Huang–Rhys factors, moved by 10% or more. Searching 26 crossings in all coordinates changed their barriers by about 20% of their mean, and lowered 5 by over 0.1 eV. In a small cell, VASP's HSE06 repeated 172 sums of the two relaxation energies to 0.3% of their mean in the wider gaps, and to 0.5% in the narrower. In one more it ended in another electronic state, and was 55% higher. A barrier that rests on an extended curve is rough. Searching 61 defects again, with three times the random moves, found a lower state at 7 of their 183 stable charges (4%).", "definitions": "Q is the mass-weighted distance along the straight line from the higher charge's minimum (x = 0) to the lower's (x = 1). A charge's relaxation energy is its energy at the other's structure above its own minimum. Its phonon energy is from the cell's curvature along Q about that minimum, and its Huang–Rhys factor counts the phonons in its relaxation. A barrier on the curves is the least classical energy at which the two states meet, with the carrier at its band's edge. Tunnelling or a crossing off the line can make a real activation energy far lower, and a repulsive centre's field adds to it. Marcus's is (released − λ)²/4λ, for the mean relaxation energy λ, where the two are within twofold. A capture is inverted if it releases more than the final charge's relaxation energy. Light's energies are vertical ones, between the level and that band's edge. They're given where they lie in the gap and both charges keep the carrier on the defect, and don't show that it glows. A width is at half height, for a Gaussian. It takes one vibration along the line for all those in the cell, and so is narrower than they would give wherever soft and stiff ones both take part. A cross-section is for direct capture by many phonons alone, into one final structure, and is the coefficient over √(3kT/m), with the density-of-states mass. It leaves out capture through excited or hydrogen-like states, other vibrations, Auger capture and light, so a real one can be far larger. The carrier is taken to be in its band, though many oxides trap holes by themselves. A host's atom between the sites, with an empty site beside it, has sometimes just swung aside by about 1 Å, with its bonds whole. A small v is a vacancy.", "notes_with_values_in_HSE06_unless_they_name_another_method": ["Some of these results are doubtful; see the notes after them."], "band_gap_eV": {"HSE06": 8.11, "DD-r²SCAN": 10.15, "HISS": 9.45, "r²SCAN": 7.15}, "level_above_valence_band_eV": {"HSE06": 1.96, "DD-r²SCAN": 3.05, "HISS": 2.51, "r²SCAN": 1.34}, "distance_between_the_minima_u½Å": {"HSE06": 1.49, "DD-r²SCAN": 1.58, "HISS": 1.58, "r²SCAN": 0.89}, "longest_move_of_an_atom_Å": {"HSE06": 0.15, "DD-r²SCAN": 0.17, "HISS": 0.17, "r²SCAN": 0.07}, "part_of_each_relaxation_energy_from_ions_beyond_the_cell_eV": 0.39, "states": [{"charge": -1, "net_spin_μB": 1, "structure_in_HSE06": "One F lies on a 4-fold site of O, with 3 Al at 1.84 to 2.05 Å. A 6-fold site of Al is empty, 1.96 Å from the F.", "relaxation_energy_eV": {"HSE06": 1.11, "DD-r²SCAN": 1.58, "HISS": 1.56, "r²SCAN": 0.72}, "phonon_energy_meV": {"HSE06": 61, "DD-r²SCAN": 65, "HISS": 65, "r²SCAN": 61}, "Huang_Rhys_factor": {"HSE06": 15.0, "DD-r²SCAN": 22.0, "HISS": 22.0, "r²SCAN": 9.0}}, {"charge": -2, "net_spin_μB": 0, "structure_in_HSE06": "One F lies on a 4-fold site of O, with 3 Al at 1.84 to 2.04 Å. A 6-fold site of Al is empty, 1.97 Å from the F.", "relaxation_energy_eV": {"HSE06": 1.57, "DD-r²SCAN": 1.73, "HISS": 1.74, "r²SCAN": 0.87}, "phonon_energy_meV": {"HSE06": 68, "DD-r²SCAN": 69, "HISS": 69, "r²SCAN": 71}, "Huang_Rhys_factor": {"HSE06": 21.0, "DD-r²SCAN": 23.0, "HISS": 23.0, "r²SCAN": 10.0}}], "electron_capture": {"reaction": "F_O–v_Al(-1) + e⁻ → F_O–v_Al(-2)", "centre": "repulsive", "energy_released_eV": {"HSE06": 6.15, "DD-r²SCAN": 7.09, "HISS": 6.94, "r²SCAN": 5.81}, "barrier_on_the_curves_eV": {"HSE06": "over 2.5", "DD-r²SCAN": "over 2.5", "HISS": "over 2.5", "r²SCAN": "over 2.5"}, "Marcus's_barrier_eV": {"HSE06": "over 2.5", "DD-r²SCAN": "over 2.5", "HISS": "over 2.5", "r²SCAN": "over 2.5"}, "emitted_light_eV": {"HSE06": 4.58, "DD-r²SCAN": 5.36, "HISS": 5.2, "r²SCAN": 4.93}, "its_width_at_0_K_eV": {"HSE06": 0.83, "DD-r²SCAN": 0.85, "HISS": 0.85, "r²SCAN": 0.67}, "absorbed_light_that_frees_the_carrier_eV": {"HSE06": 7.26, "DD-r²SCAN": 8.67, "HISS": 8.49, "r²SCAN": 6.53}, "doubts_on_the_cross_section": "In HSE06 the capture releases over three times its relaxation energy, where one vibration gives far too little, and other routes usually take over.", "direct_multiphonon_cross_section_at_300_K_cm²": {"HSE06": "under 1e-24", "DD-r²SCAN": "under 1e-24", "HISS": "under 1e-24", "r²SCAN": "under 1e-24"}, "in_HSE06": {"coupling_eV_per_u½Å": 0.0072, "coupling_taken_at": "F_O–v_Al(-2)", "Sommerfeld_factor_at_300_K": 0.011}}, "hole_capture": {"reaction": "F_O–v_Al(-2) + h⁺ → F_O–v_Al(-1)", "centre": "attractive", "energy_released_eV": {"HSE06": 1.96, "DD-r²SCAN": 3.05, "HISS": 2.51, "r²SCAN": 1.34}, "barrier_rests_on_an_extended_curve_in": "HSE06, DD-r²SCAN, HISS and r²SCAN", "barrier_on_the_curves_eV": {"HSE06": "0.2 to 0.3, by where the extension begins"}, "Marcus's_barrier_eV": {"HSE06": 0.07, "DD-r²SCAN": 0.3, "HISS": 0.11, "r²SCAN": 0.09}, "emitted_light_eV": {"HSE06": 0.85, "DD-r²SCAN": 1.48, "HISS": 0.95, "r²SCAN": 0.62}, "its_width_at_0_K_eV": {"HSE06": 0.55}, "absorbed_light_that_frees_the_carrier_eV": {"HSE06": 3.53, "DD-r²SCAN": 4.79, "HISS": 4.25, "r²SCAN": 2.22}, "doubts_on_the_cross_section": "An attractive centre often captures much faster through its hydrogen-like states.", "direct_multiphonon_cross_section_at_300_K_cm²": {"DD-r²SCAN": 5.2e-16, "HISS": 1.7e-14, "r²SCAN": 8.8e-15}, "its_range_among_the_hybrids_in_decades": 1.5, "in_HSE06": {"coupling_eV_per_u½Å": 0.034, "coupling_taken_at": "F_O–v_Al(-1)", "Sommerfeld_factor_at_300_K": 31.0}}, "agreement_between_methods": {"the_level_lies": {"in the gap's lower half": "HSE06, DD-r²SCAN, HISS and r²SCAN"}, "the_lower_barrier_on_the_curves_is": {"the hole's": "DD-r²SCAN, HISS and r²SCAN"}, "the_electron's_capture_is": {"inverted": "HSE06, DD-r²SCAN, HISS and r²SCAN"}, "the_hole's_capture_is": {"inverted": "HSE06, DD-r²SCAN, HISS and r²SCAN"}, "range_of_λ_among_the_hybrids_as_percent_of_its_mean": 20}, "atoms_in_HSE06": {"orbital_that_takes_the_carrier": "By Löwdin's projections at x = 0.5 and one k-point, which can make like atoms differ, it has 64% on O2 (mostly p), 11% on O6 (mostly p) and 8% on O1 (mostly p), and 4% on the half of the atoms that is furthest from the defect.", "bonds_and_near_distances_that_change_most_Å_from_-1_to_-2": ["O9–Al5 1.905 → 2.036", "Al4–O2 1.944 → 1.819", "O8–Al4 1.869 → 1.989", "Al5–O2 1.869 → 1.757", "Al6–O2 1.933 → 1.826", "O6–Al7 1.897 → 1.803", "O2–F1 3.105 → 3.039", "O2–O3 2.918 → 2.964", "O5–O2 4.125 → 4.092"], "shortest_distances_between_a_vacancy's_neighbours_Å": ["O–O 2.67 → 2.67 (2.53 in the perfect crystal)", "O–O 2.67 → 2.68 (2.53 in the perfect crystal)", "O–O 2.69 → 2.69 (2.53 in the perfect crystal)", "O–O 2.81 → 2.83 (2.62 in the perfect crystal)", "O–F 2.82 → 2.83 (2.62 in the perfect crystal)", "O–O 2.83 → 2.83 (2.62 in the perfect crystal)"], "columns": "atom | place at x = 0, in Å from the defect's middle | move to x = 1, in Å | moments at x = 0 and 1, in μB | Bader charges likewise", "nearest_atoms": ["F1 | 0.46 0.74 -0.45 | 0.01 0.01 0.00 | 0.00 0.00 | -0.93 -0.93", "Al1 | -0.50 2.06 -1.28 | -0.02 -0.01 -0.01 | 0.00 0.00 | 2.59 2.59", "O1 | 0.29 -2.34 -0.45 | 0.03 -0.02 0.00 | 0.02 0.00 | -1.69 -1.70", "Al2 | 1.97 0.65 -1.75 | 0.00 0.00 0.00 | 0.00 0.00 | 2.59 2.59", "Al3 | 1.90 0.56 1.01 | -0.01 0.00 0.00 | 0.00 0.00 | 2.59 2.59", "O2 | -2.33 -0.62 -0.42 | 0.07 0.04 -0.04 | 0.73 0.00 | -1.04 -1.70", "O3 | -1.25 -2.06 1.88 | 0.01 -0.01 0.02 | 0.01 0.00 | -1.70 -1.71", "O4 | -1.22 0.61 1.87 | 0.01 0.00 0.01 | 0.01 0.00 | -1.70 -1.71", "O5 | 1.09 -0.73 1.88 | 0.00 -0.01 0.00 | 0.00 0.00 | -1.70 -1.70", "Al4 | -2.75 0.63 1.00 | 0.06 -0.10 -0.09 | 0.01 0.00 | 2.59 2.59", "Al5 | -2.86 -2.19 -1.28 | 0.05 0.11 0.08 | 0.01 0.00 | 2.59 2.59", "Al6 | -2.86 0.66 -1.76 | -0.01 -0.06 0.07 | 0.01 0.00 | 2.58 2.58", "O6 | -4.27 0.61 -0.40 | -0.09 0.07 -0.01 | 0.12 0.00 | -1.63 -1.72", "O7 | 0.27 -4.81 -0.41 | 0.00 -0.01 0.00 | 0.00 0.00 | -1.72 -1.72", "O8 | -3.57 2.13 1.77 | 0.02 -0.01 -0.01 | 0.00 0.00 | -1.73 -1.72", "O9 | -3.59 -3.39 -2.58 | 0.02 0.01 0.01 | 0.00 0.00 | -1.73 -1.73", "Al7 | -5.22 2.02 -1.25 | -0.01 0.00 0.01 | 0.01 0.00 | 2.58 2.58"]}, "curves_in_HSE06": {"columns": "x | Q in u½Å | the cell's energy in eV above its own minimum, of F_O–v_Al(-1) | of F_O–v_Al(-2). Brackets mark a point that the curve leaves out, as one charge's electrons are changing their state there or before it, and a dash one that wasn't obtained.", "points": ["-1.55 | -2.32 | 2.606 | 7.338", "-1.15 | -1.71 | 1.404 | 5.237", "-0.76 | -1.13 | 0.605 | 3.548", "-0.38 | -0.57 | 0.152 | 2.220", "0.00 | 0.00 | 0.000 | 1.177", "0.25 | 0.37 | 0.061 | 0.669", "0.50 | 0.75 | 0.230 | 0.300", "0.75 | 1.12 | 0.467 | 0.076", "1.00 | 1.49 | 0.714 | 0.000", "1.34 | 2.00 | (1.039) | 0.145", "1.69 | 2.52 | (1.572) | 0.607", "2.04 | 3.05 | – | 1.408", "2.40 | 3.59 | – | 2.610"]}, "repeats": {"HSE06_in_80_sites_at_one_k_point": {"level_above_valence_band_eV": 2.03, "distance_u½Å": 1.41, "relaxation_energies_eV": [1.14, 1.56], "barriers_eV": {"electron": "over 2.5", "hole": "0.2 to 0.3, by where the extension begins"}, "sum_of_that_cell's_own_two_relaxation_energies_at_those_structures_eV": {"HSE06 in our DFT code": 1.65, "HSE06 in VASP 6.6.1, at 600 eV": 1.637}}}, "host_crystal": {"primitive_cell_Å": ["-4.7596 0.0000 0.0000", "2.3798 -4.1219 0.0000", "-2.3798 1.3740 4.3321"], "supercell_matrix": [[-2, -3, -1], [0, 2, -1], [3, 0, -1]], "nearest_image_Å": 12.7, "means_over_directions_in_r²SCAN": {"optical_permittivity": 3.1, "static_permittivity": 10.1, "mean_longitudinal_optical_phonon_meV": 108}, "masses_of_one_band_and_valley_in_HSE06": {"electron": {"density_of_states": 0.38, "harmonic_mean": 0.38}, "hole": {"density_of_states": 2.1, "harmonic_mean": 0.9}}}, "notes_on_the_results": {"notes_with_values_in_HSE06_unless_they_name_another_method": ["This F_O–v_Al(-2) lies 0.20 eV above the lowest that was found at that charge, and so is metastable. The level between the two charges' lowest states is at 1.76 eV from the valence band's edge.", "In DD-r²SCAN and HISS the carrier changes its orbital on the defect between the minima. The curves keep to one orbital, so barriers beyond that change are less sure."]}, "run_times": ["HSE06 relaxation and search for lower electronic states in our DFT code, 4 runs (189 atoms): 18 to 47 s each on one H100.", "HSE06 in our DFT code: both charges' relaxations, the points of both curves, and the searches for lower electronic states, 2 runs (79 to 189 atoms): 133 to 262 s each on one H100.", "HSE06 relaxation of the perfect supercell, and band edges in the primitive cell, in our DFT code, 2 runs (80 to 190 atoms): 9 to 22 s each on one H200.", "HSE06 electron–phonon couplings with the band edges in our DFT code (189 atoms): 109 s on one H100.", "DD-r²SCAN in our DFT code: both charges' relaxations, the points of both curves, and the searches for lower electronic states (189 atoms): 247 s on one H100.", "DD-r²SCAN relaxation of the perfect supercell, and band edges in the primitive cell, in our DFT code (190 atoms): 15 s on one H100.", "HISS in our DFT code: both charges' relaxations, the points of both curves, and the searches for lower electronic states (189 atoms): 229 s on one H100.", "HISS relaxation of the perfect supercell, and band edges in the primitive cell, in our DFT code (190 atoms): 28 s on one H200.", "r²SCAN in our DFT code: both charges' relaxations, the points of both curves, and the searches for lower electronic states (189 atoms): 744 s on 32 vCPUs (Intel Xeon 6975P-C).", "r²SCAN relaxation of the perfect supercell, and band edges in the primitive cell, in our DFT code (190 atoms): 20 s on 32 vCPUs (Intel Xeon)."]}